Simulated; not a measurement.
{"material": "CoP on ZnO(000-1)", "family": "contacts to zinc oxide and gallium oxide", "design": {"semiconductor": "ZnO", "face": "(000-1)", "contact": "CoP"}, "name": "CoP on ZnO(000-1)", "semiconductor": "ZnO", "semiconductor_face": "(000-1)", "contact": "CoP", "contact_structure": "relaxed from COD 9008928", "contact_space_group": "Pnma", "spin": "parallel moments", "terminating_element": null, "segregated_element": null, "method": "Periodic cells of alternating semiconductor and contact, each with two interfaces and its own orientation of the contact, which takes the strain. The learned potential PET-MAD chose each cell's endings and arrangement. Our DFT code then relaxed all but the semiconductor's middle in r²SCAN (PAW, 480 eV). A barrier joins r²SCAN's Fermi level to the bulk's HSE06 band edges through the electrostatic potential in that middle, with spin–orbit coupling in the valence edge. It is the named face's, and the interface energy is the mean of that face's and the opposite one's. The interface energy is against the bulk semiconductor and the strained contact, whose strain energy is the learned potential's, at the chemical potentials given, which are in the middle of any range that is left free, and against the pure element for any added atoms. That with no reservoir has each cell at the potentials that favour it least, of those that the two crystals allow. A relaxation has settled once its forces are under 0.12 eV/Å and the next step promises under 0.03 eV, or once they are under 0.35 eV/Å and two steps have gained under 0.03 eV.", "check_against_measurements": {"summary": "This method failed its comparison with measurements on such contacts. Against published electron barriers of 28 contacts on ZnO and β-Ga₂O₃, it was 0.57 eV off (root mean square), and 0.28 eV too low on average. The difference between two contacts was 0.75 eV off, which is worse than the 0.25 eV of predicting none, as it makes barriers vary with the metal far more than measured ones do. Compounds and interface energies are unchecked. That comparison came before the search was made to favour stoichiometric faces, and a rerun of most of its cases was still worse than predicting none. The calculated gaps of ZnO and β-Ga₂O₃ are only 2.50 and 4.19 eV, against a measured 3.35 (as quoted in Allen's thesis, University of Canterbury, 2008) and 4.88 (as quoted by Mock et al., Physical Review B 96, 245205, 2017), so hole barriers are probably too low. So these values are this method's, and aren't known to be a real contact's.", "properties": {}}, "notes": ["with one cell, the barrier is that of the arrangement found, and another search could give a different one", "on this polar face the barrier is rough, as the potential's slope in the semiconductor's middle is followed in a straight line to the face", "every interface is clean and at 0 K; the search lets the outer 3 to 4 Å of each crystal mix, which for a reactive metal can take up most or all of the contact, as that may be only 11 Å thick", "the search is short and can miss the lowest arrangement, and the barriers have no image lowering or band bending", "the k-mesh is shifted to leave out the zone's centre, so states at a band's very edge aren't sampled; a negative barrier means that the Fermi level lies in the band, and its size is rough", "VASP supplied the band edges' small steps from the k-mesh to the true extrema, and the spin–orbit shift", "in choosing the cells, any more or less O than a stoichiometric face has was priced at whichever end of the semiconductor's range of chemical potentials favours it least", "the learned potential has no spin; in r²SCAN the moments were set parallel and no other order was tried, though the real crystal may be antiferromagnetic or nonmagnetic", "the search could add or remove outer atoms, so the element that meets the contact needn't be the one that usually ends this face"], "caution": "Some of these results are doubtful; see the notes after them.", "electron_barrier_eV": -0.12, "hole_barrier_eV": 2.62, "hse06_band_gap_eV": 2.5, "interface_energy_J_per_m2": 1.12, "interface_energy_with_no_reservoir_J_per_m2": 1.12, "values_are": "means over the cells", "cells_without_a_result": 0, "barrier_standard_error_eV": 0.27, "barrier_standard_error_is": "from the 0.27 eV by which such a contact's cells usually scatter", "chemical_potentials_against_the_elements_eV": {"Zn": -1.64, "O": -1.64, "Co": -0.52, "P": -0.52}, "cells": [{"contact_face": "(100)", "contact_strains_percent": [1.2, -0.6], "area_angstrom2": 36.3, "formula": "Co24O36P24Zn36", "electron_barrier_eV": -0.12, "hole_barrier_eV": 2.62, "interface_energy_J_per_m2": 1.12, "rough_electron_barrier_at_the_opposite_face_eV": 0.26, "k_mesh": [6, 6, 1], "largest_force_eV_per_angstrom": 0.084, "relaxation_settled": true, "thickest_mixed_layer_angstrom": 0.0, "contact_atoms": 48, "contact_atoms_over_3.6_angstrom_from_the_semiconductors": 38, "structure_from_the_learned_potential": {"lattice_angstrom": [[6.478, 0.0, 0.0], [3.239, 5.61, 0.0], [-1.686, -0.998, 39.32]], "species": ["P", "P", "P", "P", "Co", "Co", "Co", "Co", "P", "P", "P", "P", "Zn", "Zn", "Zn", "Zn", "O", "O", "O", "O", "Zn", "Zn", "Zn", "Zn", "O", "O", "O", "O", "Zn", "Zn", "Zn", "Zn", "O", "O", "O", "O", "Zn", "Zn", "Zn", "Zn", "O", "O", "O", "O", "Zn", "Zn", "Zn", "Zn", "O", "O", "O", "O", "Zn", "Zn", "Zn", "Zn", "O", "O", "O", "O", "Zn", "Zn", "Zn", "Zn", "O", "O", "O", "O", "Zn", "Zn", "Zn", "Zn", "O", "O", "O", "O", "Zn", "Zn", "Zn", "Zn", "O", "O", "O", "O", "Co", "Co", "Co", "Co", "P", "P", "P", "P", "Co", "Co", "Co", "Co", "P", "P", "P", "P", "Co", "Co", "Co", "Co", "P", "P", "P", "P", "Co", "Co", "Co", "Co", "P", "P", "P", "P", "Co", "Co", "Co", "Co"], "cartesian_positions_angstrom": [[1.663, 0.972, -15.909], [6.521, 3.777, -15.909], [3.304, 3.789, -15.287], [4.924, 0.984, -15.287], [6.709, 2.01, -14.366], [5.089, 4.815, -14.366], [3.039, 1.767, -14.352], [7.897, 4.572, -14.352], [4.88, 2.828, -13.306], [0.022, 0.023, -13.306], [1.645, 2.832, -12.979], [3.264, 0.027, -12.979], [4.853, 2.812, -10.86], [9.711, 5.617, -10.86], [6.478, 5.618, -10.662], [8.097, 2.813, -10.662], [4.887, 0.962, -10.13], [3.267, 3.767, -10.13], [1.589, 0.926, -10.09], [6.447, 3.731, -10.09], [4.873, 0.949, -8.137], [3.254, 3.754, -8.137], [6.466, 3.739, -8.101], [1.608, 0.934, -8.101], [1.628, 2.816, -7.529], [3.247, 0.011, -7.529], [4.852, 2.808, -7.506], [9.711, 5.613, -7.506], [-0.002, 0.002, -5.519], [1.622, 2.809, -5.534], [3.241, 0.004, -5.534], [4.856, 2.807, -5.519], [4.857, 0.938, -4.909], [6.48, 3.745, -4.917], [1.622, 0.94, -4.916], [3.237, 3.743, -4.909], [4.858, 0.935, -2.929], [6.478, 3.74, -2.929], [1.619, 0.935, -2.929], [3.239, 3.74, -2.929], [0.0, 0.0, -2.296], [1.619, 2.805, -2.296], [3.239, 0.0, -2.296], [4.858, 2.805, -2.296], [0.0, 0.0, -0.316], [1.619, 2.805, -0.316], [3.239, 0.0, -0.316], [4.858, 2.805, -0.316], [4.858, 0.935, 0.316], [6.478, 3.74, 0.316], [1.619, 0.935, 0.316], [3.239, 3.74, 0.316], [4.858, 0.935, 2.296], [6.478, 3.74, 2.296], [1.619, 0.935, 2.296], [3.239, 3.74, 2.296], [0.0, 0.0, 2.929], [1.619, 2.805, 2.929], [3.239, 0.0, 2.929], [4.858, 2.805, 2.929], [-0.004, -0.005, 4.896], [1.619, 2.802, 4.897], [3.238, -0.003, 4.897], [4.855, 2.8, 4.896], [4.857, 0.932, 5.546], [6.475, 3.736, 5.538], [1.617, 0.931, 5.538], [3.238, 3.737, 5.546], [1.614, 0.926, 7.498], [6.472, 3.731, 7.498], [4.858, 0.929, 7.511], [3.239, 3.734, 7.511], [6.472, 5.602, 8.149], [1.614, 2.797, 8.149], [3.239, 5.605, 8.166], [4.858, 2.8, 8.166], [8.086, 2.788, 10.103], [6.466, 5.592, 10.102], [4.862, 2.796, 10.13], [3.242, 5.601, 10.13], [4.846, 0.918, 10.709], [3.227, 3.723, 10.709], [6.484, 3.734, 10.739], [1.626, 0.929, 10.739], [4.7, 0.833, 12.598], [3.08, 3.638, 12.598], [1.74, 0.989, 12.634], [6.598, 3.794, 12.634], [0.002, -0.008, 13.44], [4.86, 2.797, 13.44], [8.057, 2.769, 13.85], [6.437, 5.574, 13.85], [3.415, 3.829, 15.044], [5.034, 1.024, 15.044], [1.358, 0.773, 15.054], [6.216, 3.577, 15.054], [3.167, 1.817, 15.952], [8.025, 4.622, 15.952], [4.806, 4.633, 16.51], [6.425, 1.828, 16.51], [1.813, 1.034, 17.508], [6.671, 3.839, 17.508], [4.588, 0.769, 17.506], [2.968, 3.574, 17.506], [4.839, 2.783, 18.457], [9.698, 5.588, 18.457], [6.458, 5.587, 19.019], [8.078, 2.782, 19.019], [1.348, 0.768, 19.986], [6.206, 3.573, 19.986], [5.056, 1.036, 19.984], [3.437, 3.841, 19.984], [3.178, 1.822, 20.949], [8.036, 4.627, 20.949], [4.801, 4.628, 21.514], [6.42, 1.823, 21.514], [1.81, 1.03, 22.475], [6.668, 3.835, 22.475], [4.584, 0.763, 22.461], [2.964, 3.568, 22.461]]}, "structure_relaxed_in_r2scan": {"lattice_angstrom": [[6.478, 0.0, 0.0], [3.239, 5.61, 0.0], [-1.683, -0.992, 39.347]], "species": ["P", "P", "P", "P", "Co", "Co", "Co", "Co", "P", "P", "P", "P", "Zn", "Zn", "Zn", "Zn", "O", "O", "O", "O", "Zn", "Zn", "Zn", "Zn", "O", "O", "O", "O", "Zn", "Zn", "Zn", "Zn", "O", "O", "O", "O", "Zn", "Zn", "Zn", "Zn", "O", "O", "O", "O", "Zn", "Zn", "Zn", "Zn", "O", "O", "O", "O", "Zn", "Zn", "Zn", "Zn", "O", "O", "O", "O", "Zn", "Zn", "Zn", "Zn", "O", "O", "O", "O", "Zn", "Zn", "Zn", "Zn", "O", "O", "O", "O", "Zn", "Zn", "Zn", "Zn", "O", "O", "O", "O", "Co", "Co", "Co", "Co", "P", "P", "P", "P", "Co", "Co", "Co", "Co", "P", "P", "P", "P", "Co", "Co", "Co", "Co", "P", "P", "P", "P", "Co", "Co", "Co", "Co", "P", "P", "P", "P", "Co", "Co", "Co", "Co"], "cartesian_positions_angstrom": [[1.655, 0.963, -15.941], [6.513, 3.768, -15.941], [3.291, 3.778, -15.301], [4.911, 0.973, -15.301], [6.698, 2.005, -14.382], [5.079, 4.81, -14.382], [3.024, 1.754, -14.365], [7.882, 4.558, -14.365], [4.863, 2.815, -13.328], [0.005, 0.01, -13.328], [1.642, 2.825, -13.01], [3.261, 0.02, -13.01], [4.859, 2.812, -10.868], [9.717, 5.617, -10.868], [6.482, 5.618, -10.683], [8.101, 2.814, -10.683], [4.89, 0.96, -10.131], [3.271, 3.765, -10.131], [1.594, 0.927, -10.093], [6.452, 3.732, -10.093], [4.874, 0.949, -8.151], [3.255, 3.754, -8.151], [6.466, 3.738, -8.117], [1.608, 0.933, -8.117], [1.629, 2.815, -7.522], [3.248, 0.01, -7.522], [4.853, 2.806, -7.497], [9.711, 5.611, -7.497], [0.001, 0.003, -5.523], [1.626, 2.811, -5.54], [3.245, 0.006, -5.54], [4.86, 2.808, -5.523], [4.859, 0.938, -4.902], [6.483, 3.745, -4.909], [1.625, 0.94, -4.909], [3.24, 3.743, -4.902], [4.858, 0.935, -2.929], [6.478, 3.74, -2.929], [1.619, 0.935, -2.929], [3.239, 3.74, -2.929], [0.0, 0.0, -2.296], [1.619, 2.805, -2.296], [3.239, 0.0, -2.296], [4.858, 2.805, -2.296], [0.0, 0.0, -0.316], [1.619, 2.805, -0.316], [3.239, 0.0, -0.316], [4.858, 2.805, -0.316], [4.858, 0.935, 0.316], [6.478, 3.74, 0.316], [1.619, 0.935, 0.316], [3.239, 3.74, 0.316], [4.858, 0.935, 2.296], [6.478, 3.74, 2.296], [1.619, 0.935, 2.296], [3.239, 3.74, 2.296], [0.0, 0.0, 2.929], [1.619, 2.805, 2.929], [3.239, 0.0, 2.929], [4.858, 2.805, 2.929], [0.001, -0.003, 4.9], [1.623, 2.804, 4.9], [3.242, -0.001, 4.9], [4.859, 2.802, 4.9], [4.861, 0.933, 5.539], [6.479, 3.737, 5.531], [1.621, 0.932, 5.531], [3.241, 3.738, 5.539], [1.615, 0.926, 7.498], [6.473, 3.731, 7.498], [4.86, 0.93, 7.509], [3.241, 3.735, 7.509], [6.475, 5.602, 8.132], [1.616, 2.797, 8.132], [3.24, 5.604, 8.15], [4.86, 2.799, 8.15], [8.096, 2.795, 10.098], [6.477, 5.6, 10.098], [4.863, 2.798, 10.128], [3.243, 5.603, 10.128], [4.851, 0.921, 10.711], [3.231, 3.726, 10.711], [6.486, 3.736, 10.73], [1.628, 0.931, 10.73], [4.697, 0.831, 12.621], [3.078, 3.636, 12.621], [1.758, 1.004, 12.634], [6.616, 3.809, 12.634], [0.01, -0.006, 13.411], [4.868, 2.799, 13.411], [8.057, 2.77, 13.876], [6.438, 5.575, 13.876], [3.401, 3.821, 15.068], [5.02, 1.016, 15.068], [1.351, 0.768, 15.056], [6.209, 3.573, 15.056], [3.164, 1.815, 15.95], [8.022, 4.619, 15.95], [4.812, 4.636, 16.497], [6.432, 1.831, 16.497], [1.811, 1.033, 17.497], [6.669, 3.838, 17.497], [4.586, 0.765, 17.524], [2.966, 3.57, 17.524], [4.832, 2.777, 18.467], [9.69, 5.582, 18.467], [6.451, 5.582, 19.022], [8.07, 2.777, 19.022], [1.344, 0.764, 19.97], [6.203, 3.568, 19.97], [5.057, 1.037, 19.996], [3.438, 3.842, 19.996], [3.178, 1.822, 20.968], [8.036, 4.627, 20.968], [4.799, 4.628, 21.529], [6.418, 1.823, 21.529], [1.8, 1.026, 22.48], [6.659, 3.831, 22.48], [4.572, 0.757, 22.483], [2.953, 3.562, 22.483]]}}], "notes_on_the_results": {"notes": ["at electron barriers under 0.37 eV the Fermi level is inside r²SCAN's own conduction band, whose electrons may hold the barrier up"]}, "run_times": ["structure search with the learned potential PET-MAD, 2 runs (120 to 171 atoms): 560 to 890 s each on 16 vCPUs (AMD EPYC).", "r²SCAN relaxation in our DFT code (120 atoms): 203 s on 16 vCPUs (Intel Xeon).", "r²SCAN single point in our DFT code (120 atoms): 2,822 s on 16 vCPUs (AMD EPYC)."]}